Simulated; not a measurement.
{"formula": "LaInS3", "space_group": "Pnma", "property": "Seebeck coefficient against doping and temperature", "of": {"carriers": "electrons"}, "method": {"name": "Boltzmann equation at a constant relaxation time, on r²SCAN's bands with spin–orbit coupling", "program": "The DFT code and BoltzTraP2 26.3.1", "known_error": "In our only tests with gaps over 1 eV in r²SCAN, on three oxides and TiCoSb, whose gaps reach 2.2 eV, it fell short of all 14 measured coefficients, typically by a third. Our checks add no k-points between the lines that a note describes, so a value can occasionally be off by several times what they show, above all where many bands cross near an edge, as in a supercell."}, "notes": ["Each mass is that of one parabolic band with as many electrons and the same conductivity or Seebeck coefficient.", "The values without an axis are for grains of all orientations side by side.", "While one sign of carrier conducts, the coefficient depends on how the relaxation time changes with energy, and not on its length. The second set of values has scattering in proportion to the density of states, which in doped crystals missed measurements by more, nearly always falling short, and sometimes had the wrong sign.", "The highest power factor is sought among the dopings of 10¹⁷ to 10²¹ per cm³ that give the coefficient the carriers' own sign, and leave the Fermi level within 0.5 eV of the gap.", "Doping only moves the Fermi level in the static crystal's bands, which is crude at 10²¹ per cm³. Phonon drag and polarons are left out, and whether the crystal can be so doped or so heated isn't calculated.", "The remaining notes are on the crystal's structure and ground state.", "The gap in r²SCAN is typically 20 to 30% too narrow, by our tests."], "structure": {"cell": {"a": 8.061, "b": 4.034, "c": 13.656}, "sites": [["La", "4c", 0.0942, 0.25, 0.1692], ["In", "4c", 0.3387, 0.25, 0.9414], ["S", "4c", 0.1824, 0.25, 0.783], ["S", "4c", 0.3491, 0.25, 0.5118], ["S", "4c", 0.4756, 0.25, 0.1151]], "relaxed_in": "r²SCAN", "starting_structure": "a calculated one from the Open Quantum Materials Database"}, "values": {"net_doping_per_cm3": [1e+18, 1e+19, 1e+20, 1e+21], "seebeck_coefficient_microvolt_per_K": {"300 K": [-497, -301, -129, -21], "600 K": [-589, -391, -202, -42], "900 K": [-631, -437, -242, -64]}, "seebeck_coefficient_with_scattering_by_density_of_states_microvolt_per_K": {"300 K": [-444, -249, -81, -17], "600 K": [-535, -338, -155, -31], "900 K": [-589, -393, -202, -42]}, "seebeck_coefficient_by_axis_microvolt_per_K": {"a": {"300 K": [-493, -297, -124, -12], "600 K": [-578, -380, -189, -27], "900 K": [-611, -422, -226, -48]}, "b": {"300 K": [-503, -308, -137, -25], "600 K": [-599, -402, -212, -49], "900 K": [-642, -448, -252, -72]}, "c": {"300 K": [-486, -290, -114, -12], "600 K": [-568, -370, -180, -23], "900 K": [-610, -413, -218, -42]}}, "conductivity_over_relaxation_time_1e18_per_ohm_m_s": {"300 K": [0.046, 0.46, 4.3, 29], "600 K": [0.041, 0.41, 3.9, 28], "900 K": [0.036, 0.36, 3.5, 26]}, "conductivity_over_relaxation_time_by_axis_1e18_per_ohm_m_s": {"a": {"300 K": [0.03, 0.3, 2.7, 14], "600 K": [0.025, 0.25, 2.3, 13], "900 K": [0.021, 0.21, 2.0, 12]}, "b": {"300 K": [0.078, 0.78, 7.6, 62], "600 K": [0.074, 0.74, 7.2, 60], "900 K": [0.07, 0.69, 6.8, 56]}, "c": {"300 K": [0.03, 0.3, 2.6, 11], "600 K": [0.024, 0.23, 2.1, 11], "900 K": [0.019, 0.19, 1.7, 9.8]}}, "undoped_seebeck_coefficient_microvolt_per_K": {"600 K": -411, "900 K": -282}, "undoped_seebeck_coefficient_with_scattering_by_density_of_states_microvolt_per_K": {"600 K": -968, "900 K": -650}, "undoped_seebeck_coefficient_by_axis_microvolt_per_K": {"a": {"600 K": 74, "900 K": 111}, "b": {"600 K": -481, "900 K": -374}, "c": {"600 K": -1092, "900 K": -697}}, "undoped_conductivity_over_relaxation_time_1e18_per_ohm_m_s": {"600 K": 2.8e-05, "900 K": 0.0035}, "undoped_conductivity_over_relaxation_time_by_axis_1e18_per_ohm_m_s": {"a": {"600 K": 2.4e-05, "900 K": 0.0028}, "b": {"600 K": 5e-05, "900 K": 0.0062}, "c": {"600 K": 1.2e-05, "900 K": 0.0013}}, "undoped_carriers_of_each_sign_per_cm3": {"600 K": 480000000000000.0, "900 K": 6.5e+16}, "fermi_level_above_the_conduction_band_bottom_eV": {"300 K": [-0.09, -0.02, 0.06, 0.3], "600 K": [-0.23, -0.11, 0.03, 0.29], "900 K": [-0.39, -0.21, -0.02, 0.28]}, "conductivity_mass_in_electron_masses": {"300 K": [0.61, 0.61, 0.65, 0.97], "600 K": [0.69, 0.7, 0.73, 1.0], "900 K": [0.78, 0.78, 0.81, 1.1]}, "seebeck_mass_in_electron_masses": {"300 K": [1.0, 1.0, 1.1, 0.7], "600 K": [1.0, 1.0, 1.0, 0.71], "900 K": [1.0, 0.99, 0.98, 0.73]}, "highest_power_factor_over_relaxation_time_1e10_W_per_m_K2_s": {"300 K": 7.2, "600 K": 17, "900 K": 23}, "doping_at_that_power_factor_per_cm3": {"300 K": 1e+20, "600 K": 2e+20, "900 K": 2e+20}, "seebeck_coefficient_at_that_power_factor_microvolt_per_K": {"300 K": -132, "600 K": -158, "900 K": -173}, "gap_of_these_bands_eV": 1.34}, "ground_state": {"method": "r²SCAN", "program": "dft", "energy_above_hull_meV_per_atom": 20, "magnetic_order": "none"}, "notes_on_the_results": {"notes": ["The bands have a gap of 1.34 eV, against a gap of 1.34 eV without spin–orbit coupling. r²SCAN puts empty f bands too low and filled ones too high, so these results would be unreliable if the narrow f bands of La lay near a band edge, which this calculation doesn't tell.", "The sums count the calculated bands' states within 1.2 eV of the band edges, with BoltzTraP2's limit on the Fermi function's argument (fd._FD_XMAX) set to 60. For the second set, our script finds the mean squared velocity at each energy in bins of 0.005 meV, on up to eight randomly shifted k-meshes.", "BoltzTraP2 interpolated the bands from 756 k-points that symmetry leaves distinct, and misses further points near the edges by about 1 meV. The crystal's lattice planes lie up to 13.7 Å apart, so each k-point near a band edge was put on a line of 16 across the zone, at right angles to those planes. As a check, the sums were repeated with lines of half as many, and with a Fourier series that is smoother from one line to the next, each time with other random shifts. That changes the given tables of Seebeck coefficients and conductivities by 5% or less, with a coefficient's size taken as at least 86 μV/K and at most 500.", "The undoped values hang on the gap, and the coefficient above all on the assumption that electrons and holes have the same relaxation time. At 600 and 900 K they hold only for a perfect crystal, since a real one's defects can outnumber so few carriers. At 300 K so few carriers cross the gap that they aren't given."]}, "run_times": {"this_property": ["r²SCAN+SOC single point with band energies, 3 runs (20 atoms, 24 k-points): from 36 s (bands at 24 k-points) to 96 s (bands at 136 k-points) on 16 vCPUs (AMD EPYC), summing to 3.1 min.", "r²SCAN+SOC single point with band energies, 3 runs (20 atoms, 24 k-points): from 2.1 min (bands at 176 k-points) to 6.7 min (bands at 177 k-points) on 16 vCPUs (Intel Xeon), summing to 14 min.", "BoltzTraP2, band interpolation and Boltzmann transport, 3 runs (20 atoms, 16 bands): from 13 s (398 irreducible k-points) to 25 s (756 irreducible k-points) on 4 vCPUs (AMD EPYC), summing to 57 s.", "Together these used 4.6 vCPU-hours."]}}